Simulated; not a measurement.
{"formula": "La2Ni4PdGe3", "space_group": "P-4m2", "property": "relaxed structure and formation energy", "method": {"name": "r²SCAN", "program": "dft", "known_error": "On alloys and other crystals with few anions or none in our tests, it missed measured formation enthalpies by 0.05 eV per atom and volumes by 1.5% on average. Its competing phases and elements may have used any of our builds. Put on one zero, their energies agreed within 0.13 meV per atom in nine of ten, but about one magnetic run in fifty ended in another state."}, "notes": ["A learned potential took the relaxation's first steps, and DFT finished it. No distortion of lower symmetry was looked for, except any that an order of spins or orbitals brings, so the crystal may be unstable against one.", "The hull is built from a list of measured and predicted phases of these elements, in the same method. Most of those were relaxed by a learned potential and then loosely by DFT, which in a few left the potential's cell as it was.", "In our tests the cohesive energies of 22 transition metals missed by 0.4 eV per atom on average, and a compound carries its elements' errors in proportion.", "The states at the Fermi level are averaged over about 0.1 eV.", "A label such as Ni1 counts that element's sites, in the structure's order.", "Our list of phases has no other structure of this formula, so none was compared."], "structure": {"cell": {"a": 4.178, "c": 9.821}, "sites": [["La", "2g", 0, 0.5, 0.2517], ["Ni", "1a", 0, 0, 0], ["Ni", "1b", 0.5, 0.5, 0], ["Ni", "2g", 0, 0.5, 0.6384], ["Pd", "1c", 0.5, 0.5, 0.5], ["Ge", "1d", 0, 0, 0.5], ["Ge", "2g", 0, 0.5, 0.8803]], "relaxed_in": "r²SCAN", "before_relaxation": {"source": "a calculated one from the Alexandria database", "space_group": "P-4m2", "cell": {"a": 4.155, "c": 10.125}, "sites": [["La", "2g", 0, 0.5, 0.2522], ["Ni", "1a", 0, 0, 0], ["Ni", "1b", 0.5, 0.5, 0], ["Ni", "2g", 0, 0.5, 0.6431], ["Pd", "1c", 0.5, 0.5, 0.5], ["Ge", "1d", 0, 0, 0.5], ["Ge", "2g", 0, 0.5, 0.8802]]}}, "values": {"formation_energy_eV_per_atom": -0.626, "energy_above_hull_meV_per_atom": 38, "cohesive_energy_eV_per_atom": 4.85, "band_gap_eV": 0.0, "states_at_fermi_level_per_eV_per_atom": 0.73, "unenhanced_sommerfeld_coefficient_mJ_per_K2_per_mol_of_atoms": 1.73, "density_g_per_cm3": 8.1, "volume_Å3_per_atom": 17.15, "magnetic_order": "none", "dimensions_of_bonding": 3, "is_polar": false, "nearest_neighbours_Å": {"Ni–Ge": 2.38, "Ni–Pd": 2.49, "La–Ni": 3.15}, "neighbours": {"La": "8 Ni (4 at 3.15 and 4 at 3.24 Å), 2 Pd at 3.21 Å and 6 Ge (2 at 3.21 and 4 at 3.23 Å) [1 more Ge at 3.65 Å]", "Ni1 and Ni2": "4 Ge at 2.40 Å, 4 Ni at 2.95 Å and 4 La at 3.24 Å", "Ni3": "3 Ge (1 at 2.38 and 2 at 2.49 Å), 2 Pd at 2.49 Å and 4 La at 3.15 Å", "Pd": "4 Ni at 2.49 Å, 4 Ge at 2.95 Å and 4 La at 3.21 Å [distorted cuboctahedron]", "Ge1": "4 Ni at 2.49 Å, 4 Pd at 2.95 Å and 4 La at 3.21 Å [distorted cuboctahedron]", "Ge2": "5 Ni (1 at 2.38 and 4 at 2.40 Å) and 4 La at 3.23 Å [1 more La at 3.65 Å]"}, "shortest_distances_of_other_pairs_Å": {"Ge–Ge": 3.78}, "lowest_mixture_of_other_formulas": [{"formula": "LaNi2Ge2", "space_group": "I4/mmm", "share_of_atoms": 0.615, "formation_energy_eV_per_atom": -0.701, "structure_is_from": "the Materials Project"}, {"formula": "LaNi4Ge", "space_group": "Cmmm", "share_of_atoms": 0.231, "formation_energy_eV_per_atom": -0.419, "structure_is_by_analogy": true}, {"formula": "La4Pd12Ge", "space_group": "Im-3m", "share_of_atoms": 0.131, "formation_energy_eV_per_atom": -0.857, "structure_is_by_analogy": true}, {"formula": "LaPdGe", "space_group": "Pnma", "share_of_atoms": 0.023, "formation_energy_eV_per_atom": -1.019, "structure_is_by_analogy": true}], "energy_above_that_mixture_meV_per_atom": 38}, "notes_on_the_results": {"notes": ["The formation energy is relative to double hcp La, ferromagnetic fcc Ni, fcc Pd (ferromagnetic in r²SCAN, unlike the real metal; the moments lower that metal by about 10 meV per Pd atom) and diamond Ge.", "No lower state came from starting with parallel or opposed spins. The first, coarse run had moments, which died in the relaxation."]}, "run_times": {"relaxation_and_ground_state": ["The learned potential PET-OMat, first guess at the structure, which DFT may not use (10 atoms): 11 s on 4 vCPUs (AMD EPYC).", "r²SCAN single point, 12 runs: from 13 s (10 atoms, 196 k-points, light settings) to 55 s (20 atoms, 98 k-points, spin-polarised, light settings) on 4 vCPUs (AMD EPYC), summing to 5.2 min.", "r²SCAN single point (20 atoms, 128 k-points, spin-polarised, light settings): 59 s on 16 vCPUs (AMD EPYC).", "r²SCAN relaxation, 2 runs (10 atoms, 256 k-points, spin-polarised, 6 steps): 21 to 29 s each on 16 vCPUs (AMD EPYC).", "r²SCAN single point with band energies (10 atoms, 256 k-points, bands at 144 k-points): 15 s on 16 vCPUs (AMD EPYC).", "Together these used 54 vCPU-minutes."]}}